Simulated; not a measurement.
{"formula": "CaV3O8", "space_group": "C2/m", "property": "dielectric response", "method": {"name": "PBEsol+U (U = 2.4 eV on V) perturbation theory, at 0 K, in its magnetic order", "program": "dft", "known_error": "In our tests of PBEsol on magnetic insulators, nearly all with a U, the electronic permittivity was typically 17% above the measured one (17 crystals, whose mean errors ran from 5 to 40%), and the static one typically 15% off, mostly too high, and at worst by about 43% (19, many measured at room temperature)."}, "notes": ["The indices and the reflectance, at normal incidence, hold well below the gap and above the vibrations, and the polarisability is by Clausius and Mossotti's relation. A single permittivity is a mean over directions, and the single index and the reflectance follow from the mean electronic permittivity. The principal indices are listed lowest first, and the birefringence is their spread.", "Tensors have x along a and y in the plane of a and b, and a Born tensor is that of the atom at its site's listed position, with a row for each direction of the field. An element's sites are numbered in the structure's order.", "The listed frequencies are harmonic, at Γ and transverse, with each degenerate set given once. Stability away from Γ wasn't calculated.", "The remaining notes are on the crystal's structure and ground state.", "r²SCAN+U can choose the wrong magnetic order, or give one to a crystal that really has none.", "A U can give moments to a compound with one d electron that really has none, as it does the metal SrVO₃, and VO₂, whose ions really pair."], "caution": "Some of these results are doubtful; see the notes after them.", "values": {"static_permittivity": 19.0, "electronic_permittivity": 5.0, "ionic_permittivity": 14.0, "refractive_index": 2.24, "principal_refractive_indices": [2.057, 2.309, 2.332], "birefringence": 0.275, "reflectance_below_the_gap": 0.146, "electronic_polarisability_Å3_per_formula_unit": 21.7, "static_permittivity_tensor": [[23.0, 0, 1.3], [0, 23.1, 0], [1.3, 0, 10.9]], "electronic_permittivity_tensor": [[5.32, 0, 0.11], [0, 5.44, 0], [0.11, 0, 4.24]], "born_charges_e": [{"site": "Ca", "mean": 2.78, "tensor": [[2.57, 0, 0.65], [0, 2.44, 0], [-0.66, 0, 3.33]]}, {"site": "V1", "mean": 6.49, "tensor": [[8.38, 0, -1.86], [0, 6.91, 0], [1.86, 0, 4.19]]}, {"site": "V2", "mean": 4.5, "tensor": [[4.81, 0, 1.1], [0, 5.07, 0], [-0.28, 0, 3.62]]}, {"site": "O1", "mean": -2.61, "tensor": [[-5.23, 0, -2.01], [0, -0.98, 0], [-1.89, 0, -1.63]]}, {"site": "O2", "mean": -1.61, "tensor": [[-1.44, 0, 0.55], [0, -0.73, 0], [1.29, 0, -2.67]]}, {"site": "O3", "mean": -2.46, "tensor": [[-1.81, -1.78, 0.48], [-1.49, -4.02, 1.02], [0.14, 0.72, -1.54]]}], "infrared_active_frequencies_cm-1": [91, 134, 168, 170, 221, 246, 263, 278, 303, 332, 347, 406, 413, 442, 682, 701, 801, 929], "permittivity_that_each_adds": [1.29, 0.61, 0.41, 0.46, 0.35, 2.83, 0.61, 1.83, 0.76, 0.47, 0.23, 1.42, 0.34, 0.35, 0.92, 0.71, 0.28, 0.13], "other_optical_frequencies_cm-1": [118, 144, 177, 202, 252, 326, 349, 364, 368, 405, 415, 675, 699, 895, 961], "highest_polar_longitudinal_frequency_cm-1": 997}, "structure": {"cell": {"a": 8.386, "b": 5.614, "c": 6.781, "beta": 90.92}, "sites": [["Ca", "2a", 0, 0, 0], ["V", "2c", 0, 0, 0.5], ["V", "4i", 0.363, 0, 0.726], ["O", "4i", 0.2173, 0, 0.5434], ["O", "4i", 0.2795, 0, 0.9426], ["O", "8j", 0.0237, 0.2402, 0.2903]], "relaxed_in": "r²SCAN+U (U = 1 eV on V)", "starting_structure": "a calculated one from the Open Quantum Materials Database"}, "ground_state": {"method": "r²SCAN+U", "program": "dft", "energy_above_hull_meV_per_atom": 16, "magnetic_order": "ferromagnetic", "kind_of_order_is_decided_in_this_method": false}, "notes_on_the_results": {"notes": ["Perturbation theory here doesn't take r²SCAN+U with spin, so the crystal was relaxed again in PBEsol+U, with a U of 2.4 eV on V. These results are for that crystal, and the structure that is given is the one from which it began. The new cell is 0.2% smaller, and its gap on the k-mesh is 0.87 eV.", "Of the 14.0 that the ions add to the mean permittivity, 2.83 comes from the vibration at 246 cm⁻¹ (kinetic energy 51% V, 26% O and 23% Ca), 1.83 from that at 278 cm⁻¹ (73% O and 26% V) and 1.42 from that at 406 cm⁻¹ (67% O and 33% V). The lowest vibration that adds 0.1 or more is at 91 cm⁻¹ (56% O and 43% Ca), and adds 1.29. The polar vibrations' mean frequency, weighted by what each adds and taken over inverse squares, is 204 cm⁻¹.", "The lowest optical vibration's kinetic energy is 56% O and 43% Ca, and the highest one's 72% O and 28% V.", "With so narrow a gap the electronic permittivity can be far off.", "The structure's symmetry forbids piezoelectricity.", "The remaining notes are on the crystal's structure and ground state.", "Learned potentials relaxed some other structures of this formula and put them higher, and DFT didn't calculate them, so one may still be lower.", "The magnetic order is undecided, since the lowest states are too close to rank with confidence.", "The gap depends on the order: in r²SCAN+U and on the same k-points, another state, with opposed spins and no net moment, has a gap that is 0.21 eV wider."]}, "run_times": {"this_property": ["PBEsol+U single point, 5 runs (12 atoms, spin-polarised): from 3 s (36 k-points, light settings) to 21 s (240 k-points) on 4 vCPUs (AMD EPYC), summing to 44 s.", "PBEsol+U single point (12 atoms, 288 k-points, spin-polarised): 14 s on 16 vCPUs (AMD EPYC).", "PBEsol+U search for the lowest filling of the orbitals, 2 runs (12 atoms, 18 k-points, spin-polarised, light settings): 3 to 26 s each on 4 vCPUs (AMD EPYC).", "PBEsol+U relaxation (12 atoms, 128 k-points, spin-polarised, 7 steps): 53 s on 16 vCPUs (Intel Xeon).", "PBEsol+U single point with band energies, 2 runs (12 atoms, 240 k-points, spin-polarised): 7 s (bands at 19 k-points) and 14 s (bands at 215 k-points) on 16 vCPUs (AMD EPYC).", "PBEsol+U DFPT Γ-point phonons, permittivity and Born charges with their ground state (12 atoms, 144 k-points, 576-point k-mesh for the field's response in a reduced basis, spin-polarised): 7.0 min on 16 vCPUs (AMD EPYC).", "Together these used 2.3 vCPU-hours."]}}